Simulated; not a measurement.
{"formula": "AgFe(SeO3)2", "space_group": "Pna2_1", "property": "magnetic ordering temperature, exchange couplings and magnons", "method": {"name": "r²SCAN+U (U = 2.5 eV on Fe) fit to collinear orders' energies, with a classical Monte Carlo", "program": "The DFT code and UppASD 6.0.2", "known_error": "On oxides and fluorides with a U it was mostly too low, and came within a quarter of the measured ordering temperature for 7 of 9 in our first test but only 1 of 11 in a second, where it gave 0.1 to 2 times the measured one, and it was far too high for a ferromagnetic iodide."}, "notes": ["These values belong to the calculated collinear order, which may well not be the real one, and another order would have others.", "The couplings are from the energies of collinear orders, with the relaxed crystal held. 15 runs were made, in cells of up to 80 atoms. The k-meshes have 12 to 24 points.", "The model leaves out anisotropy, which can hold a collinear order against a small gain.", "The Curie–Weiss temperature is much rougher than an ordering temperature, and can have the wrong sign where couplings compete.", "A coupling's neighbours are the number of such pairs that an atom of its first site has, on average.", "With the same couplings, quantum spins S would have mean-field and Curie–Weiss temperatures (S + 1)/S times as large as these classical ones.", "With a U the couplings and magnons may still be too strong. Classical spins order too low, which can hide that in the temperature.", "The remaining notes are on the crystal's structure and ground state.", "In our tests on oxides, the gap in r²SCAN with a U missed measured ones by 0.5 eV on average, and was about as often too wide as too narrow.", "r²SCAN+U can choose the wrong magnetic order, or give one to a crystal that really has none."], "caution": "Some of these results are doubtful; see the notes after them.", "structure": {"cell": {"a": 13.939, "b": 5.279, "c": 7.684}, "sites": [["Ag", "4a", 0.1202, 0.1247, 0], ["Fe", "4a", 0.1263, 0.7949, 0.4857], ["Se", "4a", 0.0276, 0.3071, 0.6689], ["Se", "4a", 0.2218, 0.2763, 0.3058], ["O", "4a", 0.0109, 0.5821, 0.5554], ["O", "4a", 0.037, 0.0953, 0.5004], ["O", "4a", 0.0869, 0.7585, 0.2314], ["O", "4a", 0.164, 0.8396, 0.7403], ["O", "4a", 0.2145, 0.4895, 0.4752], ["O", "4a", 0.2396, 1.0012, 0.4145]], "relaxed_in": "r²SCAN+U (U = 2.5 eV on Fe)", "starting_structure": "a measured one from the Crystallography Open Database"}, "values": {"neel_temperature_K": null, "mean_field_temperature_K": null, "curie_weiss_temperature_K": -102, "model_keeps_the_order": false, "magnon_bandwidth_meV": null, "mean_spins_with_what_they_induce_μB": {"Fe": 5.0}, "chief_couplings": [{"pair": "Fe–Fe", "distance_Å": 5.28, "neighbours": 2, "spins": "parallel", "J_meV": -2.99}, {"pair": "Fe–Fe", "distance_Å": 5.64, "neighbours": 2, "spins": "opposed", "J_meV": -2.62}, {"pair": "Fe–Fe", "distance_Å": 5.8, "neighbours": 4, "spins": "opposed", "J_meV": -2.49}, {"pair": "Fe–Fe", "distance_Å": 6.07, "neighbours": 2, "spins": "opposed", "J_meV": -2.52}, {"pair": "Fe–Fe", "distance_Å": 7.68, "neighbours": 2, "spins": "parallel", "J_meV": -0.06}]}, "ground_state": {"method": "r²SCAN+U", "program": "dft", "energy_above_hull_meV_per_atom": 0, "magnetic_order": "antiferromagnetic"}, "notes_on_the_results": {"notes": ["They are fitted to E = −Σ J e·e over pairs of unit vectors, so a positive J favours parallel spins. There are 7 couplings, out to 7.7 Å, which take in those of longer bonds. Of the couplings, 1 is too small to tell from none, and taken as none. The fit misses the energies by 0.05 meV per spin, where those energies span 20 meV per spin.", "All of one atom's couplings add up to: Fe +14.2 meV. In such a sum each counts as positive where it favours this order. In the model, parallel spins lie 20 meV per spin above this order, with the structure held.", "Cooled in UppASD, the model ends in a spiral or canted state, 0.14 meV per spin below this order. That gain is 1.9% of the cooled state's energy. In that state the Fe–Fe pairs at 5.28 Å that are parallel in this order have a mean cosine of +0.42, and the Fe–Fe pairs at 5.80 Å that are opposed in this order have a mean cosine of −0.84.", "In a classical Monte Carlo (UppASD) the cooled state orders at 33 K, against 56 K in mean field. Since that state isn't the collinear order that was calculated, neither of its temperatures is given as a value."]}, "run_times": {"this_property": ["r²SCAN+U single point, 15 runs (spin-polarised): from 34 s (40 atoms, 24 k-points) to 2.6 min (80 atoms, 15 k-points) on 16 vCPUs (AMD EPYC), summing to 19 min.", "UppASD, classical Heisenberg Monte Carlo temperature scan with the model's ground state (4 spins and 24 couplings per cell, supercells of some thousands of spins): 34 s on 16 vCPUs (AMD EPYC).", "Together these used 5.3 vCPU-hours."]}}